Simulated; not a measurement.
{"film": "HfSi", "face": "HfSi(210)", "precursor": "HfI4", "co_reactants": ["SiH4"], "about": "A calculated cycle of thermal atomic layer deposition (ALD), in growth on one face of the film itself, so it says nothing of nucleation on another material. Its values are calculated, and use a measurement only where they say so. The precursor and the process may never have been tried, and volatility wasn't calculated. * marks an adsorbed species, (g) a gas and (s) a solid. Formulas show which atoms are joined, and no multiple bonds.", "caveat": "In rev-vdW-DF2's tests of this slab with Cl, CO and an adatom, a finer k-mesh than the energies' moved an energy of adsorption by up to 0.004 eV (0.2%), a wider cell (where the site was the same) by 0.009 eV (0.5%), and more held layers by 0.07 eV (4.1%), where the percentages are of those energies' mean size.", "series": ["Thermal ALD on HfSi(210) with SiH4, in which the metal's precursor changes", "Thermal ALD on HfSi(210) from HfI4, in which the co-reactant changes", "Thermal ALD from HfI4 and SiH4, in which the film or its face changes"], "conditions": "HfI4 at 10 Pa for 2 s, then SiH4 at 100 Pa for 10 s, each followed by 5 s in vacuum.", "method": {"slab": "The slab was cut from the crystal at rev-vdW-DF2's lattice (a = 6.878, b = 3.778, c = 5.234 Å), and is 6.0 Å thick, with its lowest 42% of atoms held and Si outermost. In rev-vdW-DF2 it had the lowest surface energy of 39 endings of 9 low-index faces that aren't polar, each in its smallest cell, at chemical potentials midway between those of the film's equilibria with its two neighbouring solids.", "dft": "Plane-wave PAW DFT in our DFT code. Each adsorbed fragment and each step was calculated alone on a slab about 11 to 14 Å wide. Learned potentials proposed poses and paths, and rev-vdW-DF2 gave the structures and the adsorbates' harmonic vibrations. r²SCAN+rVV10, optB88-vdW and RPBE are single points on those. optB88-vdW is close kin to rev-vdW-DF2, so their agreement shows little. RPBE has no dispersion, and can leave a molecule unbound on those structures, which acts as a false barrier to its landing, so its kinetics means little for bulky precursors.", "network": "The steps were listed by rule: the loss of each ligand, the scissions of small fragments, chosen transfers of H and of ligands, and the ways to volatile products. A step outside that list may be faster. A metal complex or silane that any of our cycles doses is taken only in the pose in which it lands, even where a step makes it on the face. Some have a form that is lower by 0.2 to about 2 eV, so such a step can be far too slow.", "rates": "Harmonic transition-state theory, on the adsorbates' own modes less a saddle's lowest, with those under 50 cm⁻¹ raised to that, and ideal gases with their full entropy. There's no tunnelling, and equivalent paths count once. Diffusion and a molecule's landing in its adsorbed state are assumed to have no barrier. An atom joins or leaves a solid, with no barrier, as a bare adatom. On a flat face a lone one usually lies well above the solid, so the last ligand may leave more easily at a real step or island. A metal atom can also do so with one of the face's O, as at a kink, and in a further run with one halogen. Either can give etching, which may or may not be real. Where DFT's layers of a compound film's own elements, or of Al or Zn, gather into islands, atoms also pass straight between those and the solids, which can speed etching as well as growth, though a step's values are a lone adatom's. Other atoms first have to leave theirs.", "simulation": "Our own mean-field rate equations, with 15 sites a nm² and nothing fitted to measurements, ran from the clean face for up to 100 cycles. Residues can go on building up for thousands, so even a growth that isn't marked as still changing may later fall, or stop. By-products never return, one with a metal, Si or B but no C or H leaves no faster than its vapour pressure in that functional allows (where it isn't also a reactant, and the calculated solids and 100 Pa of O2 can make it up; RPBE's is often many powers of ten above the others', and can give false etching), and the face keeps its structure. In a cycle, residues stay on top and block the face, and a solid that their chemical potentials favour is only noted. The precursor was also run by itself, on the steps that all its cycles on this face share, and once more with its metal's carbides, nitrides, oxides and phosphides free to grow and one atomic layer of the film within reach. Any carbon of its own can also become graphite, with no barrier, in a third such run, and in no other. In those three its own O, and its N except on a nitride, are crowded as its other fragments are. No other solid has a surface of its own, so the model can miss the growth of an oxide that ends a real window. The cycles ended sooner only where they repeated exactly, or were very slow to integrate. Any others are marked as still changing if their deposit varied by over 5% plus 0.005 atoms a nm² in the last 30, unless they swing. A swing's mean can depend on the time steps. The metal and each calculated compound of the film's two elements can grow, with no barrier to nucleation or to mixing, though a bare metal atom reaches a compound only through its pure solid, and one atomic layer of the earlier film can react in each cycle, or in the whole of a reactant's run by itself. Many windows rest on that depth. Si or B that nothing takes up stays adsorbed, so its dose limits itself by assumption. Bare foreign adatoms that are under 1e-20 a site name no solid, unless the face also holds islands of them, or bare carbon chains.", "crowding": "A fragment's binding weakens as in DFT's layers of it, or of one with the same two or more atoms other than H, and steeply beyond the densest, which a small cell can make too sharp for a large ligand. Any other, and NH3, is raised by the layer's spreading pressure times its van der Waals footprint, and if it's volatile by at most its binding. Any attraction in DFT's layers is left out, unless single atoms gather into islands. A gas with a calculated vapour pressure counts as volatile above 1e-4 Pa, a sharp switch that can itself start or stop the growth. Only this cycle's own layers lend their curves, so another cycle on this face may crowd the same fragment differently. A molecule that may lie on top of the layer takes almost no room, so one that evaporates slowly can pile up past a layer. A metal complex's saddle is raised as its reactants are, and any other by the mean of its two sides. There are no hydrogen bonds between unlike species, so NH3 and H2O are hindered too much. In 5678 of our rev-vdW-DF2 calculations of a fragment or a saddle in a layer of another, made after this rule was chosen, the mean rise was 0.52 eV, and 0.80 eV by this rule, whose mean error was 0.50 eV (77% of the rises' mean size). 40% of those layers were of O, CO, Cl or F, and 75% on pure metals. A full layer can jam, since a step's products need their whole size in it, which can give a false lack of growth. Growth can be very sensitive to those sizes: making one residue 7% smaller cut one cycle's a hundredfold, and giving fragments that differ only in H their own sizes, in place of one, moved some onsets by over 200 K, in several functionals alike. The model also assumes that H crowds only H, that bare metal atoms crowd only each other, that a co-reactant's own O, N, halogen, Si, B, Al or Zn species crowd only each other (but for O beside a halide or oxide precursor), and that all the rest crowd each other. In DFT's layers those groups do crowd each other. The assumption stands in for a real layer's defects and for reactions on top of it, so the groups' amounts can add up to more than a real face holds. One further run has a single group."}, "checks_against_measurements": ["This model missed our pass mark against published processes (70% of each outcome right, and temperatures within 50 K, better than guessing their median and 75% in order). So did an earlier version, whose cases guided its changes. It ran at its own doses, on flat faces, and is fitted to no case, but wasn't built blind to any. Growth counted, self-limited or not, at any temperature that the paper tried, unless one foreign solid stayed favoured. The figures are rev-vdW-DF2's. Its new cases are too few for a pass. Of 6 processes that grew the metal, it grew it in 3, but all of those are just old cases with one more dose. In 6 that grew an oxide or a nitride, it grew no metal, but nothing else either. For 7 precursors, its temperatures of decomposition were a mean 219 K from the published ones (42% of the absolute temperature; +162 K with its sign), or 120 K (23%; +40 K) if their carbon can become graphite, against 85 K for guessing their median. Many of the published ones are only upper bounds, and one is disputed. On the old cases, which are no test of the changes, it grew the metal in 19 of the 24 that did (RPBE in 4, and rev-vdW-DF2 in 2 if every adsorbate crowds every other), and wrongly in 3 of the 11 that didn't. It was off by 78 K (16%; +58 K) in 18 lowest reported temperatures of growth, against 47 K for guessing, and by 267 K (50%; +255 K) in 8 of decomposition, or 126 K (24%; +37 K) with graphite, against 86 K. Temperatures outside 50 to 650 °C count as those ends, and without graphite 9 of the 15 precursors didn't decompose below 650 °C. Most of the processes that grew the metal burn the ligands of Ru, Rh or Ir, and none confirms the model's growth from a chloride, or of a silicide or an aluminide.", "The model also missed our pass mark on published processes for Co, Cu, Ni, Pt, W and four nitrides, with no silicide or aluminide among them. They were listed beforehand, but the model was then changed after runs on closely related cycles, and a few weren't calculated. In rev-vdW-DF2 it grew the metal in 13 of 15 that did (7 if every adsorbate crowds every other, and 4 in RPBE), though two of those were only a Cu precursor's own decomposition. The count stayed at 13 until more of nitrogen's steps were added, which made it 14, but that came after these results had been seen, so the gain is no test. It grew the metal in just 2 of 12 more that had been set aside as poorer tests. It grew a conducting nitride in 2 of 10 that did, and only from 450 °C. Of 28 that gave an oxide, another nitride or nothing, it wrongly grew the conductor in 11 (4 with that crowding), and nothing in 14. With O₂ or O₃ as the only co-reactant, all 12 processes of Co, Cu, Ni and W really gave oxides, but it gave the metal in 7. It was off by a mean 122 K (23% of the absolute temperature; +89 K with its sign) in 11 lowest reported temperatures of growth, most of all on the nitrides, against 79 K for guessing their median. In 11 temperatures of decomposition, many only bounds and none on Cu or Ni, it was off by 264 K (51%; +264 K), or 135 K (26%; +84 K) with graphite, against 66 K. Those figures count as 650 °C the 2 that didn't grow below that, and the 7 that didn't decompose (1 with graphite).", "Against the tabulated enthalpies of 26 whole reactions of 12 precursors (halides, carbonyls and RuO₄), for each molecule of precursor, the mean absolute error was 1.57 eV (47% of the mean size) in rev-vdW-DF2, 1.59 (47%) in r²SCAN+rVV10, 1.94 (57%) in optB88-vdW and 1.76 (52%) in RPBE. Every one was too far uphill in every method, so the methods' spread doesn't show this error. VASP repeated three of them in all but RPBE, and was a further 0.05 to 0.36 eV uphill (2% to 13% of the error). In rev-vdW-DF2, 93 differences between them of over 0.3 eV (5.1 on average) were 15% off, and 95% had the right sign. So rev-vdW-DF2 missed our pass mark (0.5 eV and 15%). For 3 that burn two precursors' ligands, the mean absolute error was 5.53 eV (8.9% of the mean size) in rev-vdW-DF2, 4.46 (7.1%) in r²SCAN+rVV10, 5.67 (9.1%) in optB88-vdW and 4.88 (7.8%) in RPBE. So rev-vdW-DF2 missed our pass mark (the same).", "Against 15 barriers of small molecules on Ru, Rh, Ir and NiAl, derived from measurements (three are those of functionals that match molecular beams, one of them RPBE), the mean absolute error was 0.41 eV (46% of the mean size) in rev-vdW-DF2, 0.50 (55%) in r²SCAN+rVV10, 0.35 (39%) in optB88-vdW and 0.16 (18%) in RPBE. On average rev-vdW-DF2 put the 7 from the gas 0.56 eV (77%) too low, the 5 splittings on the surface 0.29 eV (31%) too low and the 3 recombinations 0.28 eV (22%) too high. In rev-vdW-DF2, 29 differences between them of over 0.2 eV (0.87 on average) were 58% off, and 86% had the right sign. So rev-vdW-DF2 missed our pass mark (0.2 eV and 25%, with differences under 50% off and 85% right in sign). RPBE met it. Trends between faces are barely tested. No measured case had a halogen, a precursor or a large ligand, or was on Mo or a silicide.", "Against 9 binding energies of H, O and small molecules on Ru, Rh and Ir, derived from measurements, the mean absolute error was 0.33 eV (29% of the mean size) in rev-vdW-DF2, 0.49 (43%) in r²SCAN+rVV10, 0.33 (29%) in optB88-vdW and 0.29 (25%) in RPBE. In rev-vdW-DF2, all of them were too strong. RPBE's error is mostly that of NH₃ and two alkanes, which it binds too weakly or not at all. In rev-vdW-DF2, 7 differences between them of over 0.2 eV (0.61 on average) were 25% off, and 100% had the right sign. So rev-vdW-DF2 missed our pass mark (0.2 eV and 25%, with differences under 50% off and 85% right in sign). Trends between faces are barely tested. No measured case had a halogen, a precursor or a large ligand, or was on Mo or a compound."], "this_network": {"fragments": 25, "steps": {"with a saddle": 27, "with no saddle on their lowest proposed path": 2, "with an estimated top": 3, "dropped, since a fragment of theirs falls apart by itself": 1, "left out for want of a value": 1}, "layers": 6, "left_out": ["SiH4* + I* → SiH3* + HI*"]}, "how_steps_are_given": "Each functional's list is the reaction energy and the barrier (electronic, in eV), and log10 of the rate constant per second at 200, 300 and 400 °C. All are for the bare face, and count from reactants that lie apart, so crowding changes them. A rate is the constant times each reactant's coverage, and a landing's is for one site at its dose's pressure. The bonds and the prefactor are rev-vdW-DF2's, and the prefactor goes with the electronic barrier at 300 °C. The lists of fastest steps rank only scissions, chosen transfers and desorption, and not additions or most other reverse steps, which may be faster.", "cycle": {"simulation": "rev-vdW-DF2's at 525 °C", "outcome": "self-limited growth, off the film's composition", "its last cycle's balance for each Hf atom, to two figures, without traces but with side reactions, which an endless supply of gas can make huge": "HfI4(g) + 3.9 SiH4(g) → 0.99 HfSi2(s) + 1.3 SiI2(g) + 0.58 SiH3I(g) + 6.7 H2(g) + 0.082 I2(g) + 0.17 HI(g) + 0.53 I(g)", "route": "One closed route along that cycle's net flows, for one unit of HfSi2. Others run beside it, so its net reaction needn't be the balance.", "net": {"reaction": "HfI4(g) + 4 SiH4(g) → HfSi2(s) + 2 SiI2(g) + 8 H2(g)", "electronic energy, and free energy at 200, 300 and 400 °C with each gas at 1 bar, in eV": {"rev-vdW-DF2": [2.66, -0.4, -0.97, -1.56], "r²SCAN+rVV10": [3.55, 0.49, -0.08, -0.67], "optB88-vdW": [3.17, 0.12, -0.45, -1.05], "RPBE": [3.32, 0.26, -0.31, -0.9]}, "agreement": "The functionals agree on the sign at 300 °C, where they differ by up to 0.89 eV, or 197% of its mean size."}, "doses": [{"dose": "HfI4", "sum": "HfI4(g) + 2 Si* + 3 I* → HfI3* + 2 SiI2(g)", "steps": [{"step": "HfI4(g) → HfI4*", "rev-vdW-DF2": [-3.42, 0.0, 3.5, 3.4, 3.4], "r²SCAN+rVV10": [-3.56, 0.0, 3.5, 3.4, 3.4], "optB88-vdW": [-3.4, 0.0, 3.5, 3.4, 3.4], "RPBE": [-1.46, 0.0, 3.5, 3.4, 3.4]}, {"step": "HfI4* → HfI3* + I*", "rev-vdW-DF2": [0.05, 0.17, 10.5, 10.8, 11.0], "r²SCAN+rVV10": [0.03, 0.18, 10.3, 10.7, 10.9], "optB88-vdW": [0.04, 0.19, 10.2, 10.6, 10.8], "RPBE": [-0.16, 0.22, 9.9, 10.3, 10.6], "bonds_at_the_saddle": "Hf–I 3.47 Å", "log10_prefactor": 12.3}, {"step": "Si* + I* → SiI*", "times": "2", "rev-vdW-DF2": [0.34, 0.44, 7.6, 8.4, 9.0], "r²SCAN+rVV10": [0.46, 0.54, 6.5, 7.5, 8.2], "optB88-vdW": [0.33, 0.45, 7.5, 8.3, 8.9], "RPBE": [0.41, 0.52, 6.8, 7.7, 8.4], "bonds_at_the_saddle": "Si–I 3.13 Å", "log10_prefactor": 12.3}, {"step": "SiI* + I* → SiI2*", "times": "2", "rev-vdW-DF2": [0.08, 0.22, 10.5, 10.9, 11.2], "r²SCAN+rVV10": [0.08, 0.28, 9.9, 10.4, 10.7], "optB88-vdW": [0.12, 0.25, 10.2, 10.7, 11.0], "RPBE": [0.14, 0.35, 9.1, 9.8, 10.2], "bonds_at_the_saddle": "I–Si 3.33 Å", "log10_prefactor": 12.8}, {"step": "SiI2* → SiI2(g)", "times": "2", "rev-vdW-DF2": [3.2, 3.2, -16.2, -10.4, -6.4], "r²SCAN+rVV10": [3.43, 3.43, -18.7, -12.5, -8.2], "optB88-vdW": [3.18, 3.18, -16.0, -10.3, -6.3], "RPBE": [2.14, 2.14, -4.9, -1.1, 1.5], "log10_prefactor": 17.7}]}, {"dose": "SiH4", "sum": "HfI3* + 4 SiH4(g) → HfSi2(s) + 8 H2(g) + 2 Si* + 3 I*", "steps": [{"step": "HfI3* → HfI2* + I*", "rev-vdW-DF2": [0.57, 0.57, 6.9, 7.8, 8.5], "r²SCAN+rVV10": [0.65, 0.65, 6.0, 7.1, 7.9], "optB88-vdW": [0.53, 0.53, 7.1, 8.0, 8.6], "RPBE": [0.38, 0.45, 7.5, 8.4, 9.0], "bonds_at_the_saddle": "Hf–I 4.19 Å", "log10_prefactor": 12.8}, {"step": "HfI2* → HfI* + I*", "rev-vdW-DF2": [1.01, 1.01, 2.4, 4.3, 5.5], "r²SCAN+rVV10": [1.16, 1.16, 0.8, 3.0, 4.5], "optB88-vdW": [0.98, 0.98, 2.7, 4.4, 5.6], "RPBE": [0.95, 0.96, 2.2, 4.0, 5.2], "bonds_at_the_saddle": "Hf–I 4.23 Å", "log10_prefactor": 13.2}, {"step": "SiH4(g) → SiH4*", "times": "4", "rev-vdW-DF2": [-1.21, 0.0, 5.2, 5.1, 5.1], "r²SCAN+rVV10": [-1.31, 0.0, 5.2, 5.1, 5.1], "optB88-vdW": [-1.14, 0.0, 5.2, 5.1, 5.1], "RPBE": [-0.58, 0.0, 5.2, 5.1, 5.1]}, {"step": "HfI* → Hf* + I*", "rev-vdW-DF2": [0.97, 0.97, 2.8, 4.7, 6.0], "r²SCAN+rVV10": [1.16, 1.16, 0.8, 3.0, 4.6], "optB88-vdW": [0.95, 0.95, 3.0, 4.9, 6.1], "RPBE": [0.98, 0.98, 2.7, 4.4, 5.6], "bonds_at_the_saddle": "Hf–I 4.19 Å", "log10_prefactor": 13.2}, {"step": "SiH4* → SiH3* + H*", "times": "4", "rev-vdW-DF2": [-0.03, 0.19, 11.7, 11.9, 12.2], "r²SCAN+rVV10": [-0.05, 0.22, 11.4, 11.7, 12.0], "optB88-vdW": [0.04, 0.22, 11.4, 11.8, 12.0], "RPBE": [0.07, 0.23, 11.3, 11.7, 11.9], "bonds_at_the_saddle": "Si–H 1.89 Å", "log10_prefactor": 13.7}, {"step": "SiH3* → SiH2* + H*", "times": "4", "rev-vdW-DF2": [0.03, 0.23, 11.2, 11.6, 11.8], "r²SCAN+rVV10": [0.08, 0.27, 10.9, 11.3, 11.6], "optB88-vdW": [0.03, 0.26, 10.9, 11.3, 11.6], "RPBE": [0.07, 0.25, 11.0, 11.4, 11.6], "bonds_at_the_saddle": "Si–H 1.98 Å", "log10_prefactor": 13.6}, {"step": "SiH2* → SiH* + H*", "times": "4", "rev-vdW-DF2": [0.29, 0.57, 7.9, 8.9, 9.6], "r²SCAN+rVV10": [0.37, 0.62, 7.4, 8.5, 9.2], "optB88-vdW": [0.31, 0.6, 7.6, 8.6, 9.3], "RPBE": [0.38, 0.58, 7.8, 8.8, 9.5], "bonds_at_the_saddle": "Si–H 2.15 Å", "log10_prefactor": 13.9}, {"step": "SiH* → Si* + H*", "times": "4", "rev-vdW-DF2": [-0.11, 0.29, 10.8, 11.2, 11.5], "r²SCAN+rVV10": [-0.16, 0.29, 10.7, 11.1, 11.5], "optB88-vdW": [-0.02, 0.39, 9.7, 10.3, 10.8], "RPBE": [-0.07, 0.35, 10.1, 10.7, 11.1], "bonds_at_the_saddle": "Si–H 1.92 Å", "log10_prefactor": 13.7}, {"step": "2 H* → H2*", "times": "8", "rev-vdW-DF2": [0.09, 0.67, 6.5, 7.7, 8.6], "r²SCAN+rVV10": [0.1, 0.71, 6.1, 7.4, 8.3], "optB88-vdW": [0.05, 0.66, 6.6, 7.8, 8.6], "RPBE": [-0.03, 0.62, 7.1, 8.2, 9.0], "bonds_at_the_saddle": "H–H 1.29 Å", "log10_prefactor": 13.6}, {"step": "H2* → H2(g)", "times": "8", "rev-vdW-DF2": [0.38, 0.38, 11.0, 11.6, 11.9], "r²SCAN+rVV10": [0.44, 0.44, 10.4, 11.1, 11.5], "optB88-vdW": [0.37, 0.37, 11.2, 11.7, 12.1], "RPBE": [0.18, 0.18, 13.0, 13.1, 13.1], "log10_prefactor": 14.9}, {"step": "Hf* → Hf(s)", "reaction_energy_eV": {"rev-vdW-DF2": -1.46, "r²SCAN+rVV10": -1.71, "optB88-vdW": -1.49, "RPBE": -1.51}}, {"step": "1/2 Hf(s) + Si* → 1/2 HfSi2(s)", "times": "2", "reaction_energy_eV": {"rev-vdW-DF2": -0.97, "r²SCAN+rVV10": -1.07, "optB88-vdW": -0.96, "RPBE": -0.96}}]}]}, "competing_reactions": {"fastest_steps_of_each_reactant_and_ligand": {"HfI4*": [{"step": "HfI4* → HfI3* + I*", "values": "as above"}, {"step": "HfI4* + Si* → HfI3* + SiI*", "rev-vdW-DF2": [0.39, 0.48, 7.0, 7.9, 8.6], "r²SCAN+rVV10": [0.49, 0.64, 5.4, 6.6, 7.4], "optB88-vdW": [0.38, 0.54, 6.4, 7.5, 8.2], "RPBE": [0.25, 0.69, 4.8, 6.1, 7.0], "bonds_at_the_saddle": "Hf–I 3.62 Å, I–Si 3.22 Å", "log10_prefactor": 12.2}, {"step": "HfI4* + SiH3* → HfI3* + SiH3I*", "rev-vdW-DF2": [0.25, 0.61, 5.7, 6.9, 7.7], "r²SCAN+rVV10": [0.26, 0.69, 4.8, 6.2, 7.1], "optB88-vdW": [0.3, 0.54, 6.4, 7.5, 8.2], "RPBE": [0.14, 0.68, 5.0, 6.3, 7.3], "bonds_at_the_saddle": "Hf–I 4.01 Å, I–Si 3.02 Å", "log10_prefactor": 12.3}, {"step": "HfI4* → HfI4(g)", "rev-vdW-DF2": [3.42, 3.42, -17.8, -11.7, -7.4], "r²SCAN+rVV10": [3.56, 3.56, -19.3, -12.9, -8.5], "optB88-vdW": [3.4, 3.4, -17.6, -11.5, -7.2], "RPBE": [1.46, 1.46, 3.1, 5.6, 7.3], "log10_prefactor": 18.4}], "SiH4*": [{"step": "SiH4* → SiH3* + H*", "values": "as above"}, {"step": "SiH4* → SiH4(g)", "rev-vdW-DF2": [1.21, 1.21, 3.8, 5.9, 7.4], "r²SCAN+rVV10": [1.31, 1.31, 2.8, 5.1, 6.7], "optB88-vdW": [1.14, 1.14, 4.6, 6.6, 8.0], "RPBE": [0.58, 0.58, 10.5, 11.5, 12.1], "log10_prefactor": 16.6}]}, "the_precursor_alone": {"about": "One dose and purge of the precursor on the clean face at 400 °C, in rev-vdW-DF2's simulation.", "gases_given_off_less_taken_up_per_nm2": {"HfI4(g)": -1.5}, "left_on_each_nm2": {"I*": 0.98, "HfI3*": 0.98, "HfI4*": 0.55, "Si*": 0.06}, "one_of_its_routes": "HfI4(g) → HfI4*", "steps": [{"step": "HfI4(g) → HfI4*", "values": "as above"}]}, "by_thermodynamics": {"about": "Each reactant's most favourable overall reaction by itself or with the film, whatever its rate, among the calculated solids and this network's gases, by rev-vdW-DF2's free energy at 300 °C.", "HfI4": "none", "SiH4": {"reaction": "HfSi(s) + SiH4(g) → HfSi2(s) + 2 H2(g)", "electronic energy, and free energy at 200, 300 and 400 °C with each gas at 1 bar, in eV": {"rev-vdW-DF2": [-0.3, -0.83, -0.92, -1.03], "r²SCAN+rVV10": [-0.18, -0.71, -0.81, -0.91], "optB88-vdW": [-0.16, -0.69, -0.79, -0.89], "RPBE": [-0.02, -0.55, -0.64, -0.74]}, "agreement": "The functionals agree on the sign at 300 °C, where they differ by up to 0.28 eV, or 35% of its mean size."}}, "decomposition_in_the_gas": {"method": "Single points in Gaussian bases in our DFT code, on PBE0-D3(BJ) structures, for the single steps that a search with the learned potential OrbMol-v2 found likeliest. Saddles have transition-state theory's rates, and bonds that break without one a ceiling, from rejoining at every collision. The rates are for 10 Pa of the vapour in 100 Pa of N2, and are forward ones alone, so less is lost where the products rejoin. Surfaces, chains and routes of several steps aren't counted, and can be far faster. Against 5 measured rates of silanes' and aluminium alkyls' eliminations at high pressure, the rates were off by a mean factor of 18.1 in ωB97M-V, 19.8 in PBE0-D3(BJ) and 86.0 in r²SCAN-D4. As free-energy barriers, in ωB97M-V, 8 differences between them of over 0.2 eV (0.68 on average) were 29% off, and 100% had the right sign. So ωB97M-V missed our pass mark (tenfold, with differences under 50% off and 85% right in sign). No transition metal's rate was checked, nor the slowing at low pressure. These rates aren't in the simulation.", "HfI4": {"fastest_at_400_°C": "HfI4 → HfI3 + I", "log10 of a ceiling on the calculated channels' forward rate per second at 200, 300 and 400 °C": {"ωB97M-V": [-20.1, -14.1, -10.0], "PBE0-D3(BJ)": [-21.8, -15.4, -11.1], "r²SCAN-D4": [-21.5, -15.2, -10.9], "ωB97M(2)": [-22.6, -16.1, -11.7], "CCSD(T)": [-22.4, -15.9, -11.5]}}, "SiH4": {"fastest_at_400_°C": "SiH4 → SiH2 + H2", "doubts": ["This molecule is one of the check's. At 837 °C and high pressure, ωB97M-V's rate for single molecules is 7.4 times too slow."], "log10 of the calculated channels' forward rate per second at 200, 300 and 400 °C": {"ωB97M-V": [-13.9, -9.4, -6.3], "PBE0-D3(BJ)": [-14.8, -10.2, -6.9], "r²SCAN-D4": [-15.2, -10.5, -7.2], "ωB97M(2)": [-14.9, -10.2, -7.0], "CCSD(T)": [-14.4, -9.8, -6.7]}}}}, "simulated_growth": {"about": "Simulated every 25 °C. Growth is the metal's atoms a nm² in the last cycle, and counts from 0.15. It's unlimited, as in chemical vapour deposition, if it's over 30 or if a dose of the precursor by itself still deposits over a quarter as much after 200 to 1,900 s of it, on the shared steps, which lack any traps or routes that this cycle's add. That deposit may then still be changing, by tenfold or more. What one reactant deposits otherwise is named at about that share, and etching is a net loss of the metal. Such rates assume an endless supply of gas. Self-limited growth needn't be saturated, since the cycle may clear the residues that stop a reactant by itself. A window is where growth is self-limited, the metal's share of the deposit is within 9 at.% of the film's, the precursor doesn't go on depositing with its residues, and no foreign solid is named. One is named only if it's favoured at the end of every dose (in unlimited growth, of the precursor's), among the elements and the incomplete set of compounds, nearly all binary, that were calculated. The face also has to hold over one atom a nm² of each of its foreign elements, even if only in whole ligands, so a solid may be favoured within a window too. Of several, the one that gains most for each of its atoms is named, though another may be more stable. All four functionals put every checked deposition from a halide, a carbonyl or RuO4 too far uphill, by about half of its enthalpy's mean size, so a lack of growth, or etching, may be false even where they agree.", "rev-vdW-DF2": {"outcomes": {"50 to 500 °C": "no growth of HfSi", "525 to 650 °C": "self-limited growth, off the film's composition"}, "°C": [100, 150, 200, 250, 300, 350, 400], "Hf in a cycle": [0, 0, 0, 0, 0, 0, 0], "Si in a cycle": [0, 0, 0, 0, 0, 0, 0], "Hf from the precursor alone": [0, 0, 0, 0, 0, 0, 0], "at_400_°C_where_the_cycles_give_no_growth": {"left_on_each_nm2": {"Si*": 15, "HfI3*": 1.1, "I*": 1.0, "HfI4*": 0.43}, "most_limiting_step": "HfI* → Hf* + I*, in the dose and purge of SiH4. Its barrier on the bare face is 0.97 eV. Made ten times faster both ways, it raises the growth a few cycles later from 0.00024 to 0.0023, the most of 10 tried that pile up no residue. Over the last 20 of 200 more cycles the mean growth is 0.0015 with that haste, and 0.00026 without. It makes a bare adatom, which real growth may not need."}}, "r²SCAN+rVV10": {"outcomes": {"50 to 575 °C": "no growth of HfSi", "600 to 650 °C": "self-limited growth, off the film's composition"}, "°C": [100, 150, 200, 250, 300, 350, 400], "Hf in a cycle": [0, 0, 0, 0, 0, 0, 0], "Si in a cycle": [0, 0, 0, 0, 0, 0, 0], "Hf from the precursor alone": [0, 0, 0, 0, 0, 0, 0], "at_400_°C_where_the_cycles_give_no_growth": {"left_on_each_nm2": {"Si*": 15, "HfI3*": 0.96, "I*": 0.9, "HfI4*": 0.6}, "most_limiting_step": "The face is still slowly filling with I, of which the doses remove less than they bring."}}, "optB88-vdW": {"outcomes": {"50 to 500 °C": "no growth of HfSi", "525 to 650 °C": "self-limited growth, off the film's composition"}, "°C": [100, 150, 200, 250, 300, 350, 400], "Hf in a cycle": [0, 0, 0, 0, 0, 0, 0], "Si in a cycle": [0, 0, 0, 0, 0, 0, 0], "Hf from the precursor alone": [0, 0, 0, 0, 0, 0, 0], "at_400_°C_where_the_cycles_give_no_growth": {"left_on_each_nm2": {"Si*": 15, "HfI3*": 0.98, "I*": 0.95, "HfI4*": 0.56}, "most_limiting_step": "HfI* → Hf* + I*, in the dose and purge of SiH4. Its barrier on the bare face is 0.95 eV. Made ten times faster both ways, it raises the growth a few cycles later from 0.00034 to 0.003, the most of 11 tried that pile up no residue. Over the last 20 of 200 more cycles the mean growth is 0.0016 with that haste, and 0.00034 without. It makes a bare adatom, which real growth may not need."}}, "RPBE": {"outcomes": {"50 to 500 °C": "no growth of HfSi", "525 to 625 °C": "self-limited growth, off the film's composition", "650 °C": "self-limited growth, off the film's composition; a dose converts or removes nearly all of the main solid within reach, so the amounts may depend on that assumed depth"}, "°C": [100, 150, 200, 250, 300, 350, 400], "Hf in a cycle": [0, 0, 0, 0, 0, 0, 0], "Si in a cycle": [0, 0, 0, 0, 0, 0, 0], "Hf from the precursor alone": [0, 0, 0, 0, 0, 0, 0], "at_400_°C_where_the_cycles_give_no_growth": {"left_on_each_nm2": {"Si*": 15, "I*": 0.93}, "most_limiting_step": "HfI* → Hf* + I*, in the dose and purge of HfI4. Its barrier on the bare face is 0.98 eV. Made ten times faster both ways, it raises the growth a few cycles later from 0.0012 to 0.0078, the most of 6 tried that pile up no residue. Over the last 20 of 200 more cycles the mean growth is 0.0038 with that haste, and 0.001 without. It makes a bare adatom, which real growth may not need."}}, "rev-vdW-DF2, if every adsorbate crowds every other": {"50 to 650 °C": "no growth of HfSi"}, "rev-vdW-DF2, if a metal atom can join or leave the film with one halogen, as at a kink": {"50 to 450 °C": "no growth of HfSi", "475 to 575 °C": "self-limited growth, off the film's composition", "600 to 650 °C": "self-limited growth, off the film's composition; a dose converts or removes nearly all of the main solid within reach, so the amounts may depend on that assumed depth"}}, "one_simulated_cycle": {"about": "Cycle 10 of rev-vdW-DF2's simulation at 525 °C, on each nm². Only the largest amounts are given.", "doses": [{"dose": "HfI4", "gases_given_off_less_taken_up": {"SiI2(g)": 0.35, "HfI4(g)": -0.33, "I(g)": 0.14, "I2(g)": 0.022}, "left_after_its_purge": {"Si*": 15, "I*": 2.5, "HfI3*": 0.42, "HfI4*": 0.1}, "change_in_solids": {"HfSi(s)": 0.42, "HfSi2(s)": -0.39}}, {"dose": "SiH4", "gases_given_off_less_taken_up": {"H2(g)": 1.8, "SiH4(g)": -1.0, "SiH3I(g)": 0.16, "HfI4(g)": 0.056, "HI(g)": 0.046}, "left_after_its_purge": {"Si*": 15, "I*": 2.9, "HfI3*": 0.21}, "change_in_solids": {"HfSi2(s)": 0.66, "HfSi(s)": -0.41}}]}, "simulated_window_up_to_400_°C": {"rev-vdW-DF2": "none", "r²SCAN+rVV10": "none", "optB88-vdW": "none", "RPBE": "none", "agreement": "No functional has one.", "rev-vdW-DF2, if every adsorbate crowds every other": "none", "rev-vdW-DF2, if the steps whose tops weren't found have no barrier": "none", "rev-vdW-DF2, if a metal atom can join or leave the film with one halogen, as at a kink": "none"}}